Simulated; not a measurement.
{"formula": "MnBi", "space_group": "P6_3/mmc", "property": "shifts of the vibrations at Γ with pressure", "method": {"name": "harmonic modes at Γ, from force constants by displacements in r²SCAN, in cells with 2% less and more volume, with the shape and atoms relaxed, in the same magnetic order", "program": "The DFT code, with our own scripts for the modes and their slopes", "known_error": "In our only test on a metal, Sb, the slope was nearly twice the measured one, while in 14 insulators without moments, half of 62 measured slopes, all under 10 cm⁻¹ per GPa, were met within 0.4."}, "notes": ["A Grüneisen parameter is −d ln ν/d ln V, and a slope is that times the frequency over the bulk modulus, both at zero pressure and 0 K.", "In our tests, two codes' Grüneisen parameters differed by up to 0.15 for lines above 170 cm⁻¹, and mostly by up to 0.4 for those from 90 to 150, and none under 90 was compared. For a line near 90 cm⁻¹ that pressure softens fast, they were −5.9 and −4.4.", "In our tests on 20 non-magnetic metals in r²SCAN, 1.5 times the k-points along each axis changed the highest line's Grüneisen parameter by 3% or less in 18, and by 10 and 14% in the other two.", "The k-points can move a metal's low modes far: in our tests a denser mesh raised one by half in one metal, and made a large imaginary one real in another.", "The vibrations are calculated without spin–orbit coupling, which can shift them with such heavy atoms.", "The remaining notes are on the crystal's structure and ground state.", "r²SCAN can give a metal moments that are too large, or that the real one lacks, and can choose the wrong order.", "r²SCAN's large moments on Mn made several metals' volumes over 5% too large in our tests."], "caution": "Some of these results are doubtful; see the notes after them.", "values": {"highest_mode_slope_cm-1_per_GPa": 7.2, "highest_mode_gruneisen_parameter": 1.68, "least_gruneisen_parameter_of_modes_from_50_cm-1": 1.6, "modes": [{"frequency_cm-1": 74, "symmetry": "E2g", "allowed_in": "Raman", "gruneisen_parameter": 1.6, "slope_cm-1_per_GPa": 2.5, "kinetic_energy_and_motion": "Bi 100%"}, {"frequency_cm-1": 81, "symmetry": "B1g", "allowed_in": "neither Raman nor infrared", "gruneisen_parameter": 1.7, "slope_cm-1_per_GPa": 2.8, "kinetic_energy_and_motion": "Bi 100%"}, {"frequency_cm-1": 134, "symmetry": "E2u", "allowed_in": "neither Raman nor infrared", "gruneisen_parameter": 2.3, "slope_cm-1_per_GPa": 6.4, "kinetic_energy_and_motion": "Mn 100%; stretches Mn–Bi"}, {"frequency_cm-1": 145, "symmetry": "A2u", "allowed_in": "infrared", "gruneisen_parameter": 1.6, "slope_cm-1_per_GPa": 4.9, "kinetic_energy_and_motion": "Mn 79%, Bi 21%; stretches Mn–Bi"}, {"frequency_cm-1": 170, "symmetry": "E1u", "allowed_in": "infrared", "gruneisen_parameter": 1.92, "slope_cm-1_per_GPa": 6.8, "kinetic_energy_and_motion": "Mn 79%, Bi 21%; stretches Mn–Bi"}, {"frequency_cm-1": 205, "symmetry": "B2u", "allowed_in": "neither Raman nor infrared", "gruneisen_parameter": 1.68, "slope_cm-1_per_GPa": 7.2, "kinetic_energy_and_motion": "Mn 100%"}], "bulk_modulus_GPa": 48, "percent_change_of_axes_for_1_percent_of_volume": {"a": 0.22, "c": 0.55}}, "structure": {"cell": {"a": 4.305, "c": 6.062}, "sites": [["Mn", "2a", 0, 0, 0], ["Bi", "2c", "1/3", "2/3", 0.25]], "relaxed_in": "r²SCAN", "starting_structure": "a measured one from the Crystallography Open Database"}, "ground_state": {"method": "r²SCAN", "program": "dft", "energy_above_hull_meV_per_atom": 0, "magnetic_order": "ferromagnetic"}, "notes_on_the_results": {"notes": ["If it's really a metal, free electrons largely hide the infrared lines.", "A separate calculation of its harmonic spectrum, by frozen waves, found no imaginary mode at its own wavevectors."]}, "run_times": {"this_property": ["r²SCAN relaxation in a fixed cell, 7 runs (4 atoms, 2,816 k-points, spin-polarised, 1 step): 8 to 12 s each on 16 vCPUs (AMD EPYC), summing to 73 s.", "r²SCAN finite-difference Γ-point phonons with their ground state, 3 runs (4 atoms, 2,475 k-points, spin-polarised): 2.9 to 4.4 min each on 16 vCPUs (Intel Xeon), summing to 10 min.", "Together these used 3.1 vCPU-hours."]}}